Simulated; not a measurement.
{"material": "amorphous Al₀.₅Y₀.₅O₁.₀₉N₀.₂₇ on 4H-SiC", "family": "amorphous insulators on GaN and silicon carbide", "design": {"channel": "4H-SiC", "host": "Al", "guest": "Y", "share": 0.5, "nitrogen": 0.2}, "what": "one periodic stack of amorphous Al₀.₅Y₀.₅O₁.₀₉N₀.₂₇ and 4H-SiC(0001), with two interfaces", "formula": "Al22Y22C120H24N14O57Si120", "method": "Quenched from the melt with the learned potential PET-MAD, and partly relaxed in r²SCAN with the channel's inner planes held. The barriers use this stack's line-up, HSE06 edges for the channel, and dielectric-dependent PBE0 edges for the vibrating glass. The channel is two mirrored halves, whose backs are capped with hydrogen and face each other across a gap.", "check_against_measurements": {"summary": "Barriers for holes were compared with 18 photoemission values from three groups, mostly of simple oxides on GaN. A change of insulator within one group's values was 0.63 eV off, against 1.03 eV for predicting no change, but among the metal oxides alone it was hardly better than predicting no change. Barriers for electrons failed the same check (1.6 eV off, no better than no change), and oxynitrides, the interface's own dipole and the other properties are unchecked.", "properties": {"barrier for holes": {"bar": "missed, with an error in a change of 0.63 eV, where 0.5 was allowed and predicting no change gives 1.03", "least_change_taken_as_resolved": "0.65 eV"}}, "failed": {"barrier for electrons": "an error in a change of 1.63 eV, against a bar of 0.50 and 1.60 for predicting no change"}}, "known_limit": "Against 12 measured cases on GaN and SiC, ten of this method's conduction edges were within about 0.8 eV, as often high as low. MgO's was about 3 eV too low, and that of an oxide of Al and Ti 1.5 eV too high. So a change in the barrier for electrons between insulators was no better than predicting none.", "caveats": ["By our own rule, a cell is partly crystallised if its cations' strongest Bragg peak is over half a perfect crystal's. Glassy ones have 0.15 to 0.4 of it, and some lie between.", "The hybrid's gaps of these glasses can miss those of real films by about 2 eV either way. Silica's is 9.9 eV against a measured 8.9 (Afanas'ev and Stesmans, 2000), and MgO's barriers on GaN are 2.3 eV for holes and 0.1 for electrons, against a measured 1.2 and 2.8 (Supardan and colleagues, 2019)."], "against_photoemission": "This very pair wasn't compared. In the check's Al₂O₃ on 4H-SiC, the insulator's conduction edge over the channel's valence edge is 0.82 eV below one group's measured value, and the barrier for holes is 0.71 eV above one group's measured value. In the check's Al₂Hf₂O₇ on 4H-SiC, the insulator's conduction edge over the channel's valence edge is 0.24 eV below one group's measured value, and the barrier for holes is 1.01 eV above one group's measured value. Nitrogen moves the valence edge, and this design may miss by another amount.", "quench_ps": 13.8, "partly_crystallised": false, "strongest_bragg_peak_of_the_cations": 0.208, "barriers_ev": {"electrons": 1.079, "holes": 0.683}, "r2scan_gap_at_one_k_point_ev": 1.133, "largest_force_left_ev_angstrom": 0.061, "structure_from_learned_potential": {"lattice_angstrom": [[9.228, 5.328, 0.0], [-9.228, 5.328, 0.0], [0.0, 0.0, 45.271]], "sites_fractional": [["Si", 0.0039, 0.5056, 0.6066], ["Si", 0.1705, 0.8391, 0.605], ["Si", 0.0084, 0.0097, 0.6063], ["Si", 0.1743, 0.3404, 0.6063], ["Si", 0.3331, 0.6694, 0.6037], ["Si", 0.3375, 0.173, 0.6062], ["Si", 0.5069, 0.5066, 0.6067], ["Si", 0.6713, 0.8363, 0.5972], ["Si", 0.502, 0.0049, 0.6074], ["Si", 0.6656, 0.3358, 0.6066], ["Si", 0.8397, 0.6738, 0.604], ["Si", 0.8318, 0.1719, 0.6053], ["C", 0.1687, 0.6706, 0.5907], ["C", 0.3377, 0.0051, 0.5921], ["C", 0.1713, 0.1735, 0.5917], ["C", 0.3383, 0.5058, 0.5914], ["C", 0.5025, 0.8375, 0.5924], ["C", 0.503, 0.3386, 0.5917], ["C", 0.6719, 0.6701, 0.5903], ["C", 0.8375, 0.0056, 0.5915], ["C", 0.6656, 0.1696, 0.5919], ["C", 0.8353, 0.5028, 0.5926], ["C", 0.0047, 0.8409, 0.5914], ["C", 0.0035, 0.3375, 0.5929], ["Si", 0.1663, 0.6667, 0.5494], ["Si", 0.3344, 0.0015, 0.5502], ["Si", 0.1678, 0.168, 0.55], ["Si", 0.3335, 0.5, 0.5498], ["Si", 0.4996, 0.8342, 0.5491], ["Si", 0.5001, 0.3339, 0.5502], ["Si", 0.6672, 0.6662, 0.5486], ["Si", 0.8349, 0.0014, 0.549], ["Si", 0.6657, 0.1675, 0.55], ["Si", 0.8336, 0.5, 0.5502], ["Si", 0.0013, 0.835, 0.5497], ["Si", 0.0009, 0.3345, 0.5504], ["C", 0.1667, 0.5, 0.5359], ["C", 0.3333, 0.8333, 0.5359], ["C", 0.1667, 1.0, 0.5359], ["C", 0.3333, 0.3333, 0.5359], ["C", 0.5, 0.6667, 0.5359], ["C", 0.5, 0.1667, 0.5359], ["C", 0.6667, 0.5, 0.5359], ["C", 0.8333, 0.8333, 0.5359], ["C", 0.6667, 1.0, 0.5359], ["C", 0.8333, 0.3333, 0.5359], ["C", 0.0, 0.6667, 0.5359], ["C", 0.0, 0.1667, 0.5359], ["Si", 0.1667, 0.5, 0.4941], ["Si", 0.3333, 0.8333, 0.4941], ["Si", 0.1667, 1.0, 0.4941], ["Si", 0.3333, 0.3333, 0.4941], ["Si", 0.5, 0.6667, 0.4941], ["Si", 0.5, 0.1667, 0.4941], ["Si", 0.6667, 0.5, 0.4941], ["Si", 0.8333, 0.8333, 0.4941], ["Si", 0.6667, 1.0, 0.4941], ["Si", 0.8333, 0.3333, 0.4941], ["Si", 0.0, 0.6667, 0.4941], ["Si", 0.0, 0.1667, 0.4941], ["C", 0.1667, 0.6667, 0.4802], ["C", 0.3333, 0.0, 0.4802], ["C", 0.1667, 0.1667, 0.4802], ["C", 0.3333, 0.5, 0.4802], ["C", 0.5, 0.8333, 0.4802], ["C", 0.5, 0.3333, 0.4802], ["C", 0.6667, 0.6667, 0.4802], ["C", 0.8333, 0.0, 0.4802], ["C", 0.6667, 0.1667, 0.4802], ["C", 0.8333, 0.5, 0.4802], ["C", 0.0, 0.8333, 0.4802], ["C", 0.0, 0.3333, 0.4802], ["Si", 0.1667, 0.6667, 0.4385], ["Si", 0.3333, 0.0, 0.4385], ["Si", 0.1667, 0.1667, 0.4385], ["Si", 0.3333, 0.5, 0.4385], ["Si", 0.5, 0.8333, 0.4385], ["Si", 0.5, 0.3333, 0.4385], ["Si", 0.6667, 0.6667, 0.4385], ["Si", 0.8333, 0.0, 0.4385], ["Si", 0.6667, 0.1667, 0.4385], ["Si", 0.8333, 0.5, 0.4385], ["Si", 0.0, 0.8333, 0.4385], ["Si", 0.0, 0.3333, 0.4385], ["C", 1.0, 0.5, 0.4247], ["C", 0.1667, 0.8333, 0.4247], ["C", 0.0, 0.0, 0.4247], ["C", 0.1667, 0.3333, 0.4247], ["C", 0.3333, 0.6667, 0.4247], ["C", 0.3333, 0.1667, 0.4247], ["C", 0.5, 0.5, 0.4247], ["C", 0.6667, 0.8333, 0.4247], ["C", 0.5, 1.0, 0.4247], ["C", 0.6667, 0.3333, 0.4247], ["C", 0.8333, 0.6667, 0.4247], ["C", 0.8333, 0.1667, 0.4247], ["Si", 1.0, 0.5, 0.3829], ["Si", 0.1667, 0.8333, 0.3829], ["Si", 0.0, 0.0, 0.3829], ["Si", 0.1667, 0.3333, 0.3829], ["Si", 0.3333, 0.6667, 0.3829], ["Si", 0.3333, 0.1667, 0.3829], ["Si", 0.5, 0.5, 0.3829], ["Si", 0.6667, 0.8333, 0.3829], ["Si", 0.5, 1.0, 0.3829], ["Si", 0.6667, 0.3333, 0.3829], ["Si", 0.8333, 0.6667, 0.3829], ["Si", 0.8333, 0.1667, 0.3829], ["C", 0.1667, 0.6667, 0.3689], ["C", 0.3333, 0.0, 0.3689], ["C", 0.1667, 0.1667, 0.3689], ["C", 0.3333, 0.5, 0.3689], ["C", 0.5, 0.8333, 0.3689], ["C", 0.5, 0.3333, 0.3689], ["C", 0.6667, 0.6667, 0.3689], ["C", 0.8333, 0.0, 0.3689], ["C", 0.6667, 0.1667, 0.3689], ["C", 0.8333, 0.5, 0.3689], ["C", 0.0, 0.8333, 0.3689], ["C", 0.0, 0.3333, 0.3689], ["H", 0.1667, 0.6667, 0.3453], ["H", 0.3333, 0.0, 0.3453], ["H", 0.1667, 0.1667, 0.3453], ["H", 0.3333, 0.5, 0.3453], ["H", 0.5, 0.8333, 0.3453], ["H", 0.5, 0.3333, 0.3453], ["H", 0.6667, 0.6667, 0.3453], ["H", 0.8333, 0.0, 0.3453], ["H", 0.6667, 0.1667, 0.3453], ["H", 0.8333, 0.5, 0.3453], ["H", 0.0, 0.8333, 0.3453], ["H", 0.0, 0.3333, 0.3453], ["Si", 0.9976, 0.5002, 0.9989], ["Si", 0.1633, 0.8315, 0.9997], ["Si", 0.9986, 0.0, 0.9956], ["Si", 0.1654, 0.3328, 0.0025], ["Si", 0.3272, 0.6625, 0.0028], ["Si", 0.3337, 0.1654, 0.0025], ["Si", 0.4983, 0.4991, 0.9979], ["Si", 0.6637, 0.8335, 0.9983], ["Si", 0.4979, 0.0023, 0.0], ["Si", 0.6632, 0.3287, 0.0008], ["Si", 0.834, 0.6674, 0.9975], ["Si", 0.8317, 0.1664, 0.0003], ["C", 0.1621, 0.6654, 0.0143], ["C", 0.3316, 0.9981, 0.0144], ["C", 0.1646, 0.1641, 0.0139], ["C", 0.3339, 0.4989, 0.0145], ["C", 0.4977, 0.8339, 0.0135], ["C", 0.4992, 0.3345, 0.0138], ["C", 0.665, 0.6666, 0.0118], ["C", 0.8323, 0.9985, 0.012], ["C", 0.6649, 0.1644, 0.0145], ["C", 0.8303, 0.4988, 0.013], ["C", 0.998, 0.8343, 0.0123], ["C", 0.9979, 0.3334, 0.0138], ["Si", 0.1652, 0.6664, 0.0559], ["Si", 0.333, 0.9993, 0.056], ["Si", 0.1655, 0.1652, 0.0557], ["Si", 0.3341, 0.4998, 0.0561], ["Si", 0.5002, 0.834, 0.0556], ["Si", 0.5001, 0.3343, 0.0558], ["Si", 0.6665, 0.6668, 0.0546], ["Si", 0.8335, 0.9992, 0.0548], ["Si", 0.6663, 0.1661, 0.056], ["Si", 0.8331, 0.5003, 0.0551], ["Si", 0.9993, 0.8338, 0.0547], ["Si", 0.9993, 0.3335, 0.0557], ["C", 0.1667, 0.5, 0.0694], ["C", 0.3333, 0.8333, 0.0694], ["C", 0.1667, 1.0, 0.0694], ["C", 0.3333, 0.3333, 0.0694], ["C", 0.5, 0.6667, 0.0694], ["C", 0.5, 0.1667, 0.0694], ["C", 0.6667, 0.5, 0.0694], ["C", 0.8333, 0.8333, 0.0694], ["C", 0.6667, 1.0, 0.0694], ["C", 0.8333, 0.3333, 0.0694], ["C", 0.0, 0.6667, 0.0694], ["C", 0.0, 0.1667, 0.0694], ["Si", 0.1667, 0.5, 0.1112], ["Si", 0.3333, 0.8333, 0.1112], ["Si", 0.1667, 1.0, 0.1112], ["Si", 0.3333, 0.3333, 0.1112], ["Si", 0.5, 0.6667, 0.1112], ["Si", 0.5, 0.1667, 0.1112], ["Si", 0.6667, 0.5, 0.1112], ["Si", 0.8333, 0.8333, 0.1112], ["Si", 0.6667, 1.0, 0.1112], ["Si", 0.8333, 0.3333, 0.1112], ["Si", 0.0, 0.6667, 0.1112], ["Si", 0.0, 0.1667, 0.1112], ["C", 0.1667, 0.6667, 0.1252], ["C", 0.3333, 0.0, 0.1252], ["C", 0.1667, 0.1667, 0.1252], ["C", 0.3333, 0.5, 0.1252], ["C", 0.5, 0.8333, 0.1252], ["C", 0.5, 0.3333, 0.1252], ["C", 0.6667, 0.6667, 0.1252], ["C", 0.8333, 0.0, 0.1252], ["C", 0.6667, 0.1667, 0.1252], ["C", 0.8333, 0.5, 0.1252], ["C", 0.0, 0.8333, 0.1252], ["C", 0.0, 0.3333, 0.1252], ["Si", 0.1667, 0.6667, 0.1669], ["Si", 0.3333, 0.0, 0.1669], ["Si", 0.1667, 0.1667, 0.1669], ["Si", 0.3333, 0.5, 0.1669], ["Si", 0.5, 0.8333, 0.1669], ["Si", 0.5, 0.3333, 0.1669], ["Si", 0.6667, 0.6667, 0.1669], ["Si", 0.8333, 0.0, 0.1669], ["Si", 0.6667, 0.1667, 0.1669], ["Si", 0.8333, 0.5, 0.1669], ["Si", 0.0, 0.8333, 0.1669], ["Si", 0.0, 0.3333, 0.1669], ["C", 1.0, 0.5, 0.1806], ["C", 0.1667, 0.8333, 0.1806], ["C", 0.0, 0.0, 0.1806], ["C", 0.1667, 0.3333, 0.1806], ["C", 0.3333, 0.6667, 0.1806], ["C", 0.3333, 0.1667, 0.1806], ["C", 0.5, 0.5, 0.1806], ["C", 0.6667, 0.8333, 0.1806], ["C", 0.5, 1.0, 0.1806], ["C", 0.6667, 0.3333, 0.1806], ["C", 0.8333, 0.6667, 0.1806], ["C", 0.8333, 0.1667, 0.1806], ["Si", 1.0, 0.5, 0.2225], ["Si", 0.1667, 0.8333, 0.2225], ["Si", 0.0, 0.0, 0.2225], ["Si", 0.1667, 0.3333, 0.2225], ["Si", 0.3333, 0.6667, 0.2225], ["Si", 0.3333, 0.1667, 0.2225], ["Si", 0.5, 0.5, 0.2225], ["Si", 0.6667, 0.8333, 0.2225], ["Si", 0.5, 1.0, 0.2225], ["Si", 0.6667, 0.3333, 0.2225], ["Si", 0.8333, 0.6667, 0.2225], ["Si", 0.8333, 0.1667, 0.2225], ["C", 0.1667, 0.6667, 0.2364], ["C", 0.3333, 0.0, 0.2364], ["C", 0.1667, 0.1667, 0.2364], ["C", 0.3333, 0.5, 0.2364], ["C", 0.5, 0.8333, 0.2364], ["C", 0.5, 0.3333, 0.2364], ["C", 0.6667, 0.6667, 0.2364], ["C", 0.8333, 0.0, 0.2364], ["C", 0.6667, 0.1667, 0.2364], ["C", 0.8333, 0.5, 0.2364], ["C", 0.0, 0.8333, 0.2364], ["C", 0.0, 0.3333, 0.2364], ["H", 0.1667, 0.6667, 0.26], ["H", 0.3333, 0.0, 0.26], ["H", 0.1667, 0.1667, 0.26], ["H", 0.3333, 0.5, 0.26], ["H", 0.5, 0.8333, 0.26], ["H", 0.5, 0.3333, 0.26], ["H", 0.6667, 0.6667, 0.26], ["H", 0.8333, 0.0, 0.26], ["H", 0.6667, 0.1667, 0.26], ["H", 0.8333, 0.5, 0.26], ["H", 0.0, 0.8333, 0.26], ["H", 0.0, 0.3333, 0.26], ["O", 0.3312, 0.1546, 0.965], ["Al", 0.7617, 0.9822, 0.7813], ["Y", 0.6836, 0.8521, 0.9087], ["N", 0.3829, 0.5801, 0.6949], ["Y", 0.6107, 0.5553, 0.8657], ["O", 0.6915, 0.0769, 0.9104], ["O", 0.1736, 0.3287, 0.9662], ["Al", 0.0404, 0.5698, 0.7713], ["O", 0.3255, 0.6683, 0.6414], ["O", 0.838, 0.6854, 0.6402], ["O", 0.3768, 0.0077, 0.7555], ["O", 0.6016, 0.0782, 0.707], ["Al", 0.9781, 0.3057, 0.8071], ["O", 0.1755, 0.8423, 0.9635], ["Y", 0.327, 0.1978, 0.8833], ["N", 0.574, 0.5813, 0.8155], ["O", 0.2832, 0.0676, 0.6995], ["Al", 0.5743, 0.759, 0.8258], ["Y", 0.7113, 0.2452, 0.8717], ["O", 0.0204, 0.5258, 0.6425], ["O", 0.3782, 0.4339, 0.8651], ["O", 0.8217, 0.1716, 0.964], ["Al", 0.2403, 0.6362, 0.819], ["Y", 0.6814, 0.4836, 0.9333], ["O", 0.5022, 0.0631, 0.8553], ["N", 0.4242, 0.794, 0.8183], ["Y", 0.4899, 0.1599, 0.676], ["Al", 0.0496, 0.1348, 0.7606], ["O", 0.6566, 0.3316, 0.6429], ["O", 0.0426, 0.9832, 0.7424], ["O", 0.1966, 0.5857, 0.7508], ["Al", 0.1915, 0.1796, 0.9497], ["Y", 0.8853, 0.263, 0.7259], ["O", 0.4396, 0.7523, 0.9158], ["O", 0.7022, 0.5167, 0.7709], ["N", 0.7515, 0.8853, 0.6753], ["Y", 0.409, 0.2356, 0.7542], ["O", 0.9755, 0.651, 0.7462], ["O", 0.9711, 0.6287, 0.9045], ["O", 0.9558, 0.7983, 0.6941], ["O", 0.1693, 0.8287, 0.6407], ["Al", 0.9784, 0.4949, 0.9254], ["N", 0.0133, 0.0214, 0.9575], ["O", 0.9864, 0.1897, 0.6907], ["O", 0.5662, 0.3524, 0.8924], ["N", 0.4977, 0.264, 0.8011], ["O", 0.6395, 0.8359, 0.9616], ["Al", 0.5233, 0.9892, 0.7416], ["Al", 0.6533, 0.4442, 0.8079], ["N", 0.4239, 0.4878, 0.7555], ["Al", 0.4805, 0.5114, 0.7168], ["O", 0.8174, 0.1611, 0.6405], ["Al", 0.5953, 0.6127, 0.7751], ["Y", 0.1467, 0.8698, 0.7241], ["Y", 0.4027, 0.8255, 0.8703], ["N", 0.521, 0.5295, 0.6433], ["O", 0.0038, 0.5058, 0.9634], ["Y", 0.9928, 0.8404, 0.9153], ["Y", 0.9446, 0.0185, 0.846], ["O", 0.584, 0.7649, 0.8656], ["Al", 0.3602, 0.5237, 0.657], ["Al", 0.3027, 0.6586, 0.7191], ["N", 0.4923, 0.0038, 0.9599], ["Y", 0.8212, 0.8621, 0.7238], ["N", 0.1945, 0.6277, 0.8591], ["Al", 0.2353, 0.4457, 0.7648], ["Al", 0.879, 0.0741, 0.6631], ["O", 0.3378, 0.1735, 0.642], ["Al", 0.3201, 0.9947, 0.9471], ["Y", 0.6955, 0.5108, 0.6728], ["O", 0.7581, 0.4753, 0.8406], ["O", 0.465, 0.8178, 0.7271], ["Y", 0.959, 0.1814, 0.9247], ["O", 0.7414, 0.9153, 0.8183], ["O", 0.9509, 0.1301, 0.7943], ["O", 0.0964, 0.6635, 0.8047], ["O", 0.9883, 0.8398, 0.8623], ["N", 0.0072, 0.0209, 0.6439], ["O", 0.2037, 0.3605, 0.6427], ["Al", 0.7919, 0.5401, 0.7367], ["O", 0.6481, 0.3042, 0.9648], ["O", 0.4991, 0.9941, 0.6437], ["Y", 0.4733, 0.0319, 0.8066], ["O", 0.7983, 0.3444, 0.9191], ["O", 0.3291, 0.6609, 0.9665], ["O", 0.1754, 0.1767, 0.8467], ["O", 0.4681, 0.352, 0.6998], ["O", 0.8373, 0.6657, 0.9616], ["Y", 0.3345, 0.3412, 0.8162], ["Y", 0.3118, 0.4945, 0.9315], ["N", 0.21, 0.259, 0.9138], ["O", 0.7743, 0.4082, 0.7113], ["O", 0.0894, 0.4286, 0.9123], ["O", 0.2588, 0.9923, 0.9113], ["O", 0.7271, 0.6751, 0.9065], ["N", 0.9139, 0.2656, 0.8466], ["O", 0.4929, 0.4904, 0.9611], ["O", 0.9214, 0.3797, 0.7758], ["O", 0.6958, 0.7972, 0.7656], ["O", 0.6307, 0.0397, 0.7742], ["Al", 0.1652, 0.6813, 0.6579], ["O", 0.2159, 0.724, 0.6947], ["Y", 0.1925, 0.1872, 0.6773], ["Y", 0.9932, 0.6464, 0.8525], ["Al", 0.47, 0.8232, 0.9517], ["O", 0.9063, 0.9987, 0.8956], ["O", 0.2252, 0.2034, 0.7769], ["Y", 0.1458, 0.3977, 0.8657], ["Y", 0.5341, 0.8585, 0.6795], ["Al", 0.681, 0.1755, 0.9427], ["N", 0.1867, 0.444, 0.8054], ["Al", 0.8989, 0.8434, 0.6621], ["O", 0.6829, 0.6099, 0.7176], ["O", 0.8461, 0.0602, 0.7447], ["O", 0.1022, 0.3045, 0.7426]]}, "structure_after_r2scan": {"lattice_angstrom": [[9.228, 5.328, 0.0], [-9.228, 5.328, 0.0], [0.0, 0.0, 45.271]], "sites_fractional": [["Si", 0.0023, 0.5027, 0.6067], ["Si", 0.1695, 0.8365, 0.6053], ["Si", 0.0071, 0.0064, 0.6065], ["Si", 0.1725, 0.3372, 0.6061], ["Si", 0.3321, 0.6669, 0.6039], ["Si", 0.3361, 0.17, 0.6065], ["Si", 0.506, 0.5051, 0.6066], ["Si", 0.6706, 0.8343, 0.5989], ["Si", 0.5011, 0.0026, 0.6074], ["Si", 0.6643, 0.3332, 0.6068], ["Si", 0.8385, 0.6708, 0.604], ["Si", 0.8312, 0.1695, 0.6055], ["C", 0.1679, 0.6686, 0.5909], ["C", 0.3364, 0.0027, 0.5922], ["C", 0.1703, 0.1709, 0.5918], ["C", 0.3367, 0.5035, 0.5913], ["C", 0.5017, 0.8352, 0.5925], ["C", 0.5016, 0.3363, 0.5918], ["C", 0.6713, 0.6688, 0.5903], ["C", 0.8365, 0.0034, 0.5915], ["C", 0.6653, 0.1679, 0.592], ["C", 0.8341, 0.5003, 0.5926], ["C", 0.004, 0.8382, 0.5914], ["C", 0.0023, 0.3352, 0.5929], ["Si", 0.1662, 0.6663, 0.5496], ["Si", 0.3343, 0.0011, 0.5503], ["Si", 0.1676, 0.1674, 0.5502], ["Si", 0.3333, 0.4997, 0.5499], ["Si", 0.4999, 0.8338, 0.5493], ["Si", 0.4999, 0.3335, 0.5504], ["Si", 0.6673, 0.6664, 0.5488], ["Si", 0.8343, 0.0005, 0.5492], ["Si", 0.6656, 0.1673, 0.5503], ["Si", 0.8334, 0.4995, 0.5503], ["Si", 0.0013, 0.8346, 0.5499], ["Si", 0.0006, 0.3341, 0.5505], ["C", 0.1667, 0.5, 0.5359], ["C", 0.3333, 0.8333, 0.5359], ["C", 0.1667, 1.0, 0.5359], ["C", 0.3333, 0.3333, 0.5359], ["C", 0.5, 0.6667, 0.5359], ["C", 0.5, 0.1667, 0.5359], ["C", 0.6667, 0.5, 0.5359], ["C", 0.8333, 0.8333, 0.5359], ["C", 0.6667, 1.0, 0.5359], ["C", 0.8333, 0.3333, 0.5359], ["C", 0.0, 0.6667, 0.5359], ["C", 0.0, 0.1667, 0.5359], ["Si", 0.1667, 0.5, 0.4941], ["Si", 0.3333, 0.8333, 0.4941], ["Si", 0.1667, 1.0, 0.4941], ["Si", 0.3333, 0.3333, 0.4941], ["Si", 0.5, 0.6667, 0.4941], ["Si", 0.5, 0.1667, 0.4941], ["Si", 0.6667, 0.5, 0.4941], ["Si", 0.8333, 0.8333, 0.4941], ["Si", 0.6667, 1.0, 0.4941], ["Si", 0.8333, 0.3333, 0.4941], ["Si", 0.0, 0.6667, 0.4941], ["Si", 0.0, 0.1667, 0.4941], ["C", 0.1667, 0.6667, 0.4802], ["C", 0.3333, 0.0, 0.4802], ["C", 0.1667, 0.1667, 0.4802], ["C", 0.3333, 0.5, 0.4802], ["C", 0.5, 0.8333, 0.4802], ["C", 0.5, 0.3333, 0.4802], ["C", 0.6667, 0.6667, 0.4802], ["C", 0.8333, 0.0, 0.4802], ["C", 0.6667, 0.1667, 0.4802], ["C", 0.8333, 0.5, 0.4802], ["C", 0.0, 0.8333, 0.4802], ["C", 0.0, 0.3333, 0.4802], ["Si", 0.1667, 0.6667, 0.4385], ["Si", 0.3333, 0.0, 0.4385], ["Si", 0.1667, 0.1667, 0.4385], ["Si", 0.3333, 0.5, 0.4385], ["Si", 0.5, 0.8333, 0.4385], ["Si", 0.5, 0.3333, 0.4385], ["Si", 0.6667, 0.6667, 0.4385], ["Si", 0.8333, 0.0, 0.4385], ["Si", 0.6667, 0.1667, 0.4385], ["Si", 0.8333, 0.5, 0.4385], ["Si", 0.0, 0.8333, 0.4385], ["Si", 0.0, 0.3333, 0.4385], ["C", 1.0, 0.5, 0.4247], ["C", 0.1667, 0.8333, 0.4247], ["C", 0.0, 0.0, 0.4247], ["C", 0.1667, 0.3333, 0.4247], ["C", 0.3333, 0.6667, 0.4247], ["C", 0.3333, 0.1667, 0.4247], ["C", 0.5, 0.5, 0.4247], ["C", 0.6667, 0.8333, 0.4247], ["C", 0.5, 1.0, 0.4247], ["C", 0.6667, 0.3333, 0.4247], ["C", 0.8333, 0.6667, 0.4247], ["C", 0.8333, 0.1667, 0.4247], ["Si", 1.0, 0.5, 0.3829], ["Si", 0.1667, 0.8333, 0.3829], ["Si", 0.0, 0.0, 0.3829], ["Si", 0.1667, 0.3333, 0.3829], ["Si", 0.3333, 0.6667, 0.3829], ["Si", 0.3333, 0.1667, 0.3829], ["Si", 0.5, 0.5, 0.3829], ["Si", 0.6667, 0.8333, 0.3829], ["Si", 0.5, 1.0, 0.3829], ["Si", 0.6667, 0.3333, 0.3829], ["Si", 0.8333, 0.6667, 0.3829], ["Si", 0.8333, 0.1667, 0.3829], ["C", 0.1667, 0.6667, 0.3689], ["C", 0.3333, 0.0, 0.3689], ["C", 0.1667, 0.1667, 0.3689], ["C", 0.3333, 0.5, 0.3689], ["C", 0.5, 0.8333, 0.3689], ["C", 0.5, 0.3333, 0.3689], ["C", 0.6667, 0.6667, 0.3689], ["C", 0.8333, 0.0, 0.3689], ["C", 0.6667, 0.1667, 0.3689], ["C", 0.8333, 0.5, 0.3689], ["C", 0.0, 0.8333, 0.3689], ["C", 0.0, 0.3333, 0.3689], ["H", 0.1667, 0.6667, 0.3453], ["H", 0.3333, 0.0, 0.3453], ["H", 0.1667, 0.1667, 0.3453], ["H", 0.3333, 0.5, 0.3453], ["H", 0.5, 0.8333, 0.3453], ["H", 0.5, 0.3333, 0.3453], ["H", 0.6667, 0.6667, 0.3453], ["H", 0.8333, 0.0, 0.3453], ["H", 0.6667, 0.1667, 0.3453], ["H", 0.8333, 0.5, 0.3453], ["H", 0.0, 0.8333, 0.3453], ["H", 0.0, 0.3333, 0.3453], ["Si", 0.9965, 0.4974, 0.9989], ["Si", 0.1618, 0.8287, 1.0], ["Si", 0.997, 0.9976, 0.9959], ["Si", 0.1648, 0.3307, 0.0025], ["Si", 0.326, 0.6602, 0.0026], ["Si", 0.3325, 0.1635, 0.0026], ["Si", 0.4972, 0.4969, 0.998], ["Si", 0.6626, 0.8308, 0.9983], ["Si", 0.4968, 0.9998, 0.0001], ["Si", 0.6624, 0.326, 0.001], ["Si", 0.8327, 0.6646, 0.9975], ["Si", 0.8309, 0.1644, 0.0005], ["C", 0.1613, 0.6631, 0.0143], ["C", 0.3306, 0.9964, 0.0146], ["C", 0.164, 0.1624, 0.0142], ["C", 0.3327, 0.4972, 0.0146], ["C", 0.4967, 0.8315, 0.0136], ["C", 0.4984, 0.3323, 0.0139], ["C", 0.6644, 0.6648, 0.0119], ["C", 0.8308, 0.9964, 0.0123], ["C", 0.6642, 0.1621, 0.0147], ["C", 0.8295, 0.4965, 0.013], ["C", 0.9967, 0.8317, 0.0125], ["C", 0.9975, 0.3314, 0.0139], ["Si", 0.1649, 0.6659, 0.0557], ["Si", 0.3329, 0.999, 0.056], ["Si", 0.1655, 0.1649, 0.0557], ["Si", 0.334, 0.4995, 0.056], ["Si", 0.5, 0.8337, 0.0555], ["Si", 0.4999, 0.334, 0.0556], ["Si", 0.6664, 0.6664, 0.0545], ["Si", 0.8332, 0.9987, 0.0547], ["Si", 0.6661, 0.1655, 0.056], ["Si", 0.8329, 0.4997, 0.055], ["Si", 0.999, 0.8333, 0.0546], ["Si", 0.9992, 0.3332, 0.0556], ["C", 0.1667, 0.5, 0.0694], ["C", 0.3333, 0.8333, 0.0694], ["C", 0.1667, 1.0, 0.0694], ["C", 0.3333, 0.3333, 0.0694], ["C", 0.5, 0.6667, 0.0694], ["C", 0.5, 0.1667, 0.0694], ["C", 0.6667, 0.5, 0.0694], ["C", 0.8333, 0.8333, 0.0694], ["C", 0.6667, 1.0, 0.0694], ["C", 0.8333, 0.3333, 0.0694], ["C", 0.0, 0.6667, 0.0694], ["C", 0.0, 0.1667, 0.0694], ["Si", 0.1667, 0.5, 0.1112], ["Si", 0.3333, 0.8333, 0.1112], ["Si", 0.1667, 1.0, 0.1112], ["Si", 0.3333, 0.3333, 0.1112], ["Si", 0.5, 0.6667, 0.1112], ["Si", 0.5, 0.1667, 0.1112], ["Si", 0.6667, 0.5, 0.1112], ["Si", 0.8333, 0.8333, 0.1112], ["Si", 0.6667, 1.0, 0.1112], ["Si", 0.8333, 0.3333, 0.1112], ["Si", 0.0, 0.6667, 0.1112], ["Si", 0.0, 0.1667, 0.1112], ["C", 0.1667, 0.6667, 0.1252], ["C", 0.3333, 0.0, 0.1252], ["C", 0.1667, 0.1667, 0.1252], ["C", 0.3333, 0.5, 0.1252], ["C", 0.5, 0.8333, 0.1252], ["C", 0.5, 0.3333, 0.1252], ["C", 0.6667, 0.6667, 0.1252], ["C", 0.8333, 0.0, 0.1252], ["C", 0.6667, 0.1667, 0.1252], ["C", 0.8333, 0.5, 0.1252], ["C", 0.0, 0.8333, 0.1252], ["C", 0.0, 0.3333, 0.1252], ["Si", 0.1667, 0.6667, 0.1669], ["Si", 0.3333, 0.0, 0.1669], ["Si", 0.1667, 0.1667, 0.1669], ["Si", 0.3333, 0.5, 0.1669], ["Si", 0.5, 0.8333, 0.1669], ["Si", 0.5, 0.3333, 0.1669], ["Si", 0.6667, 0.6667, 0.1669], ["Si", 0.8333, 0.0, 0.1669], ["Si", 0.6667, 0.1667, 0.1669], ["Si", 0.8333, 0.5, 0.1669], ["Si", 0.0, 0.8333, 0.1669], ["Si", 0.0, 0.3333, 0.1669], ["C", 1.0, 0.5, 0.1806], ["C", 0.1667, 0.8333, 0.1806], ["C", 0.0, 0.0, 0.1806], ["C", 0.1667, 0.3333, 0.1806], ["C", 0.3333, 0.6667, 0.1806], ["C", 0.3333, 0.1667, 0.1806], ["C", 0.5, 0.5, 0.1806], ["C", 0.6667, 0.8333, 0.1806], ["C", 0.5, 1.0, 0.1806], ["C", 0.6667, 0.3333, 0.1806], ["C", 0.8333, 0.6667, 0.1806], ["C", 0.8333, 0.1667, 0.1806], ["Si", 1.0, 0.5, 0.2225], ["Si", 0.1667, 0.8333, 0.2225], ["Si", 0.0, 0.0, 0.2225], ["Si", 0.1667, 0.3333, 0.2225], ["Si", 0.3333, 0.6667, 0.2225], ["Si", 0.3333, 0.1667, 0.2225], ["Si", 0.5, 0.5, 0.2225], ["Si", 0.6667, 0.8333, 0.2225], ["Si", 0.5, 1.0, 0.2225], ["Si", 0.6667, 0.3333, 0.2225], ["Si", 0.8333, 0.6667, 0.2225], ["Si", 0.8333, 0.1667, 0.2225], ["C", 0.1667, 0.6667, 0.2364], ["C", 0.3333, 0.0, 0.2364], ["C", 0.1667, 0.1667, 0.2364], ["C", 0.3333, 0.5, 0.2364], ["C", 0.5, 0.8333, 0.2364], ["C", 0.5, 0.3333, 0.2364], ["C", 0.6667, 0.6667, 0.2364], ["C", 0.8333, 0.0, 0.2364], ["C", 0.6667, 0.1667, 0.2364], ["C", 0.8333, 0.5, 0.2364], ["C", 0.0, 0.8333, 0.2364], ["C", 0.0, 0.3333, 0.2364], ["H", 0.1667, 0.6667, 0.26], ["H", 0.3333, 0.0, 0.26], ["H", 0.1667, 0.1667, 0.26], ["H", 0.3333, 0.5, 0.26], ["H", 0.5, 0.8333, 0.26], ["H", 0.5, 0.3333, 0.26], ["H", 0.6667, 0.6667, 0.26], ["H", 0.8333, 0.0, 0.26], ["H", 0.6667, 0.1667, 0.26], ["H", 0.8333, 0.5, 0.26], ["H", 0.0, 0.8333, 0.26], ["H", 0.0, 0.3333, 0.26], ["O", 0.3278, 0.1498, 0.9652], ["Al", 0.7543, 0.9661, 0.7816], ["Y", 0.6792, 0.8394, 0.908], ["N", 0.3703, 0.5588, 0.6952], ["Y", 0.6053, 0.5397, 0.8656], ["O", 0.6926, 0.0664, 0.9114], ["O", 0.1739, 0.3246, 0.9664], ["Al", 0.0344, 0.5538, 0.7708], ["O", 0.3234, 0.6636, 0.6417], ["O", 0.836, 0.6792, 0.6401], ["O", 0.3674, 0.987, 0.7554], ["O", 0.5913, 0.0625, 0.707], ["Al", 0.9716, 0.2913, 0.8069], ["O", 0.1739, 0.8382, 0.964], ["Y", 0.3209, 0.1882, 0.8834], ["N", 0.5702, 0.5653, 0.8153], ["O", 0.2771, 0.06, 0.7008], ["Al", 0.5675, 0.741, 0.8254], ["Y", 0.7038, 0.2338, 0.8713], ["O", 0.0182, 0.5206, 0.6426], ["O", 0.3726, 0.4155, 0.8642], ["O", 0.8206, 0.1683, 0.9644], ["Al", 0.2335, 0.6179, 0.819], ["Y", 0.676, 0.475, 0.9337], ["O", 0.4982, 0.0456, 0.8551], ["N", 0.4171, 0.7755, 0.8181], ["Y", 0.4863, 0.1528, 0.6766], ["Al", 0.0428, 0.1165, 0.7613], ["O", 0.6535, 0.3275, 0.6431], ["O", 0.0273, 0.9581, 0.7445], ["O", 0.1909, 0.5696, 0.7505], ["Al", 0.1882, 0.174, 0.9497], ["Y", 0.8821, 0.2505, 0.7263], ["O", 0.4377, 0.7451, 0.9157], ["O", 0.6979, 0.5013, 0.7711], ["N", 0.7457, 0.8756, 0.6742], ["Y", 0.4022, 0.2175, 0.7545], ["O", 0.9691, 0.635, 0.7458], ["O", 0.9672, 0.6166, 0.9048], ["O", 0.9491, 0.7881, 0.694], ["O", 0.1683, 0.8242, 0.641], ["Al", 0.9714, 0.4816, 0.9256], ["N", 0.0103, 0.0174, 0.9579], ["O", 0.9812, 0.1754, 0.6913], ["O", 0.5588, 0.339, 0.8933], ["N", 0.4918, 0.2463, 0.8013], ["O", 0.6381, 0.8316, 0.9617], ["Al", 0.5152, 0.9711, 0.7415], ["Al", 0.6458, 0.4275, 0.8079], ["N", 0.4171, 0.4679, 0.756], ["Al", 0.4718, 0.4946, 0.7172], ["O", 0.8178, 0.1574, 0.6408], ["Al", 0.5898, 0.5958, 0.7749], ["Y", 0.1386, 0.8571, 0.7246], ["Y", 0.3979, 0.8088, 0.8696], ["N", 0.5194, 0.5285, 0.6433], ["O", 0.0006, 0.5003, 0.9634], ["Y", 0.9899, 0.8278, 0.9156], ["Y", 0.9406, 0.9929, 0.846], ["O", 0.5784, 0.7467, 0.8653], ["Al", 0.3554, 0.516, 0.6568], ["Al", 0.2962, 0.6443, 0.7187], ["N", 0.4905, 0.9993, 0.96], ["Y", 0.8117, 0.8482, 0.7239], ["N", 0.1897, 0.6105, 0.8593], ["Al", 0.2298, 0.4304, 0.7648], ["Al", 0.8759, 0.066, 0.6628], ["O", 0.3351, 0.1677, 0.6424], ["Al", 0.3173, 0.99, 0.9474], ["Y", 0.6893, 0.5059, 0.6725], ["O", 0.7483, 0.4574, 0.8411], ["O", 0.4616, 0.8014, 0.7265], ["Y", 0.9519, 0.1666, 0.9249], ["O", 0.7346, 0.8985, 0.8186], ["O", 0.9436, 0.1145, 0.7949], ["O", 0.0881, 0.6429, 0.8046], ["O", 0.9863, 0.822, 0.8619], ["N", 0.005, 0.0147, 0.6441], ["O", 0.2001, 0.3543, 0.6425], ["Al", 0.7847, 0.5239, 0.7368], ["O", 0.6457, 0.2981, 0.9652], ["O", 0.4975, 0.9903, 0.6437], ["Y", 0.4647, 0.013, 0.8065], ["O", 0.7911, 0.3343, 0.9193], ["O", 0.3288, 0.6585, 0.9664], ["O", 0.1653, 0.1607, 0.8471], ["O", 0.4629, 0.341, 0.6988], ["O", 0.8341, 0.6603, 0.9617], ["Y", 0.3269, 0.3227, 0.8161], ["Y", 0.3052, 0.4879, 0.9316], ["N", 0.2063, 0.2524, 0.9139], ["O", 0.7654, 0.3915, 0.7116], ["O", 0.0806, 0.4137, 0.9126], ["O", 0.2516, 0.9854, 0.9121], ["O", 0.722, 0.6629, 0.9063], ["N", 0.9085, 0.2653, 0.8465], ["O", 0.4907, 0.4868, 0.9614], ["O", 0.9163, 0.3634, 0.7749], ["O", 0.6883, 0.7811, 0.7658], ["O", 0.6222, 0.0218, 0.7741], ["Al", 0.1626, 0.6757, 0.658], ["O", 0.2103, 0.7126, 0.6949], ["Y", 0.1914, 0.1829, 0.6778], ["Y", 0.9869, 0.6244, 0.8526], ["Al", 0.4698, 0.8192, 0.9512], ["O", 0.9043, 0.9834, 0.8954], ["O", 0.2172, 0.1784, 0.7775], ["Y", 0.1386, 0.3808, 0.8656], ["Y", 0.529, 0.8501, 0.6786], ["Al", 0.6788, 0.1687, 0.9429], ["N", 0.1804, 0.4264, 0.8053], ["Al", 0.8967, 0.837, 0.6619], ["O", 0.675, 0.5952, 0.7182], ["O", 0.8395, 0.0459, 0.7452], ["O", 0.099, 0.2861, 0.7431]]}, "definitions": "The barrier for holes is the channel's valence edge less the insulator's, and that for electrons is the insulator's conduction edge less the channel's. By our own rule, the glass's valence edge passes over one filled level for every 20 anions, which in oxides usually puts it 0.2 to 0.7 eV under the highest, and with nitrogen can put it further. Its conduction edge passes over up to as many empty levels that are spread over fewer than ten atoms.", "run_times": ["r²SCAN and HSE06 on the channel's crystal (8 atoms): 8 s on 16 vCPUs (Intel Xeon).", "melt, quench and vibrations of the glass with PET-MAD, 6 runs (109 atoms): 2,263 to 2,664 s each on 4 vCPUs (AMD EPYC).", "r²SCAN relaxation of the glass in the DFT code, 6 runs (109 atoms): 154 to 628 s each on 16 vCPUs (AMD EPYC, Intel Xeon).", "levels of the glass in the DFT code, once with HSE06 and twice with dielectric-dependent PBE0, 6 runs (109 atoms): 159 to 283 s each on 16 vCPUs (AMD EPYC).", "melt and quench of the insulator on the channel with PET-MAD, 10 runs (283 atoms): 1,010 to 1,632 s each on 16 vCPUs (AMD EPYC, Intel Xeon).", "r²SCAN relaxation of the stack in the DFT code, 10 runs (379 atoms): 180 to 387 s each on 16 vCPUs (AMD EPYC, Intel Xeon)."]}